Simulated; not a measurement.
{"formula": "Co2TiGa", "space_group": "Fm-3m", "property": "relaxed structure and ground state", "method": {"name": "r²SCAN", "program": "dft", "in_general": "The crystal is relaxed with density functional theory in a plane-wave PAW code, using r²SCAN, a meta-GGA functional, with spin. DFT starts from a learned potential's guess (PET-MAD or PET-OMat) where that lies near the starting structure, and from the starting structure too where the guess goes far. A few collinear magnetic orders are tried wherever a moment survives, and the relaxation keeps the starting symmetry unless such an order lowers it. All this is at 0 K, for perfectly ordered crystals, without zero-point energy, spin–orbit coupling, a Hubbard U or long-range dispersion forces.", "caveats": ["In our tests r²SCAN made most magnetic metals' net moments too large, a few by over half. A weak moment can be several times too large, and even a large one may not be real.", "r²SCAN puts the magnetic metals Cr, Fe and Co too low in energy beside many of their compounds, so one that has been made can seem unstable, most of all where that element is among its competing phases. In our tests, the formation energies of CoSb, Co₂P, Zr₂Co, HfCo₂, FeGe, FeSi and Cr₃Si lay about 0.1 to 0.2 eV per atom above measured ones, but those of Pt's alloys with Cr or Fe (CrPt₃, FePt, FePt₃ and Fe₃Pt) lay about as far below."]}, "notes": ["r²SCAN puts the magnetic metals Cr, Fe and Co too low in energy beside many of their compounds, so one that has been made can seem unstable, most of all where that element is among its competing phases. In our tests, the formation energies of CoSb, Co₂P, Zr₂Co, HfCo₂, FeGe, FeSi and Cr₃Si lay about 0.1 to 0.2 eV per atom above measured ones, but those of Pt's alloys with Cr or Fe (CrPt₃, FePt, FePt₃ and Fe₃Pt) lay about as far below.", "In our tests r²SCAN made most magnetic metals' net moments too large, a few by over half. A weak moment can be several times too large, and even a large one may not be real."], "values": {"volume_Å3_per_atom": 12.3, "density_g_per_cm3": 7.94, "formation_energy_eV_per_atom": -0.509, "cohesive_energy_eV_per_atom": 4.75, "band_gap_eV": 0.0, "magnetic_order": "antiferromagnetic", "net_spin_moment_μB_per_formula_unit": 0.0, "largest_atomic_spin_moment_μB": 1.17}, "structure": {"cell": {"a": 5.817}, "sites": [["Co", "8c", 0.25, 0.25, 0.25], ["Ti", "4a", 0, 0, 0], ["Ga", "4b", 0.5, 0.5, 0.5]], "relaxed_in": "r²SCAN", "starting_structure": "a measured one from the Crystallography Open Database", "before_relaxation": {"space_group": "Fm-3m", "cell": {"a": 5.848}, "sites": [["Co", "8c", 0.25, 0.25, 0.25], ["Ti", "4a", 0, 0, 0], ["Ga", "4b", 0.5, 0.5, 0.5]]}}, "measured": ["Measured at an unlisted temperature: a = 5.848 Å (Ooiwa, Journal of the Physical Society of Japan 54, 1581, 1985; COD 1525031). The relaxed volume is 1.6% smaller."], "notes_on_the_results": {"notes": ["Relaxed Co₂TiGa: space group Fm-3m, 4 atoms in the primitive cell, 12.30 Å³ per atom, 7.94 g/cm³", "Neighbours: Co has 4 Ga at 2.52 Å, 4 Ti at 2.52 Å and 6 Co at 2.91 Å. Ti has 8 Co at 2.52 Å and 6 Ga at 2.91 Å. Ga has 8 Co at 2.52 Å and 6 Ti at 2.91 Å.", "Formation energy: −0.509 eV per atom, from ferromagnetic fcc Co (space group Fm-3m, lower in r²SCAN than its usual form), ω-Ti (space group P6/mmm, lower in r²SCAN than its usual form) and α-Ga (space group Cmce).", "Magnetism: antiferromagnetic, with no net moment. Spins are opposed in 1/3 of the Co–Co pairs at 2.91 Å and in 2/3 at 4.11 Å. The spins form alternating (100) layers, 2.9 Å apart. The moments within atomic spheres, whose radii are about 0.4 of each atom's shortest bond and so grow with it, are Co ±1.17 μB.", "This is the lowest state found from nine collinear starts. On the structure relaxed from parallel spins, rougher runs with fewer k-points give the states these energies in meV per Co, by the share of pairs that are opposed: this order (1/3 of Co–Co at 2.90 Å), −30; parallel (0.8 μB on Co and 0.3 μB on Ti), 0; half of Co–Co at 2.90 Å, +45. With each relaxed and with the full k-points, this state lies 41 meV per Co below parallel spins. The list leaves out further states, from +69 up.", "This order strains the crystal by up to 2.5%, which is averaged out in the structure above.", "Band gap (r²SCAN): none, so it is a metal. Its electrons could fill whole bands, but these overlap the next by at least 1.96 eV. The density of states at the Fermi level, averaged over about 0.1 eV, is 0.26 per eV per atom."]}, "run_times": {"this_calculation": ["r²SCAN single point, 2 runs (4 atoms, spin-polarised): 2 s (6×6×6 k-mesh) and 20 s (9×9×9 k-mesh, light settings) on 4 vCPUs (AMD EPYC).", "r²SCAN relaxation (4 atoms, 9×9×9 k-mesh, spin-polarised, 5 steps): 19 s on 4 vCPUs (Intel Xeon).", "r²SCAN relaxation, 2 runs (spin-polarised): 15 s (4 atoms, 16×16×16 k-mesh, 4 steps) and 16 s (8 atoms, 392 k-points, 6 steps) on 16 vCPUs (AMD EPYC).", "r²SCAN single point, 11 runs: from 3 s (4 atoms, 9×9×9 k-mesh, light settings) to 60 s (8 atoms, 864 k-points, spin-polarised) on 4 vCPUs, summing to 3.1 min.", "r²SCAN single point with band energies (8 atoms, 864 k-points, bands at 207 k-points, spin-polarised): 17 s on 16 vCPUs (AMD EPYC).", "Together these used 28 vCPU-minutes."]}}